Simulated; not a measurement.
{"material": "amorphous SiO₂/largely crystalline HfO₂ with an oxide layer of 75% Na and 25% Mo", "family": "dipole layers between amorphous silica and largely crystalline hafnia", "design": {"dopant": "Na", "codopant": "Mo", "share": 25}, "added_cations_1e14_per_cm2": {"Mo": 1.81, "Na": 5.44}, "method": "Learned potentials made this structure. NEP89 quenched the two films, and PET-MAD relaxed them, and then, with every mass set to 25 u, melted the middle of the stack at 5000 K, held it at 3200 K for 4.5 ps, cooled it to 1400 K in 9 ps and then to 100 K, and relaxed it. r²SCAN at 500 eV (PAW, Γ point, dipole correction) then relaxed it for up to 12 steps, towards 0.12 eV/Å. Atoms tagged 0 stayed where the potentials put them, and those tagged 2 moved as one body. The undoped stacks' and crystalline oxides' values were calculated beforehand in the DFT code, with the same PAW files. A threshold shift is the vacuum step of a blank, which is the same stack with a layer of HfO₂, less this stack's.", "check_against_measurements": "This method missed its check: for six elements, differences between mean shifts were 0.32 V off, where 0.25 was allowed and predicting no change gives 0.44. That supports a large change's direction, and not its size. The other quantities are unchecked. No measured shift was compared for Mo. No measured shift was compared for Na.", "limits": "There is no silicon channel, gate metal or fixed charge, and the layer was put at the interface by hand. The potentials have no explicit long-range electrostatics. PET-MAD's energies favour large dipoles more than r²SCAN's do, so it probably exaggerates differences between layers. The slab's free faces can set its gap. The melt's height is fixed by an assumed volume for each oxide, which the added thickness mostly repeats.", "note": "This is one small glass. Its step scatters from glass to glass by 0.6 to 1.2 V, depending on the layer, so only the mean of many is a prediction. A state's shares are as the DFT code divides it among the atoms, and another division would give other shares.", "zero_of_the_shifts": "The blank only adds HfO₂ to HfO₂, which should shift nothing, yet its vacuum step lies 0.26 ± 0.05 V from that of the stack with no layer, for an unknown cause. So the zero of these shifts is unsure by about that much, and those from the blank were mostly more negative than the measured ones.", "threshold_shift_of_all_cells_V": {"mean": -1.388, "standard_error": 0.07, "cells": 127, "mean_from_the_stack_with_no_layer": -1.122}, "r2SCAN": {"vacuum_step_hafnia_less_silica_eV": -0.872, "slab_gap_eV": 2.446, "highest_filled_state_shares": {"O": 0.96, "Si": 0.0, "Hf": 0.04, "Mo": 0.0, "Na": 0.0}, "lowest_empty_state_shares": {"O": 0.39, "Si": 0.01, "Hf": 0.04, "Mo": 0.56, "Na": 0.0}, "threshold_shift_V": -0.219, "largest_force_left_eV_per_angstrom": 0.1, "dopants": {"Mo": {"effective_coordination_number": 4.18, "oxygen_bond_angstrom": 1.792, "share_of_its_oxygens_on_Si": 0.11, "share_of_its_oxygens_on_Hf": 0.56}, "Na": {"effective_coordination_number": 4.06, "oxygen_bond_angstrom": 2.386, "share_of_its_oxygens_on_Si": 0.61, "share_of_its_oxygens_on_Hf": 0.33}}, "Si_O_Si_bridges": 43, "oxygens_on_one_Si": 9, "O_O_bonds": 0}, "structure_from_the_learned_potentials": {"cell_angstrom": [10.5, 10.5, 29.0], "elements": "O O O Si O O Si Si O O O O O O Si O O Si Si O O O Si O O Si Si Si Si O O O Si Si O O O O O O O O O Si O Si O O O O O O Si Si Si O Si O Si O Si O O Si O Si Si O O O O O O O Hf Hf O O O Hf O O O Hf O Hf Hf O O O O Hf O Hf O O Hf O Hf O Hf O O Hf O Hf O O O O O O Hf O O O O Hf Hf Hf O O O O O Hf O Hf O O O Hf Hf Hf O O Hf O Hf O O O O O O O O Mo Na O O O Na Na Mo Na O Na Na O O", "tags": "01010100010011000111100111110000001010000111001100110011100000001111001121211112211112222111111121111222212212222111221122211112121121122122112111111111111111111", "positions_angstrom": [[1.491, 1.993, 8.817], [3.352, 3.035, 10.624], [9.067, 2.102, 5.311], [4.9, 10.456, 12.667], [9.126, 8.83, 7.469], [8.167, 4.67, 16.106], [10.117, 4.784, 8.193], [3.852, 3.66, 6.48], [1.049, 8.034, 7.535], [5.324, 8.487, 9.981], [8.272, 7.332, 5.468], [5.706, 0.946, 8.038], [7.337, 2.034, 9.916], [0.268, 10.249, 8.621], [5.2, 6.271, 7.095], [8.322, 10.027, 5.273], [3.523, 3.583, 8.04], [0.639, 0.842, 9.704], [1.276, 3.519, 13.568], [9.347, 6.856, 14.677], [7.63, 7.764, 10.912], [2.605, 4.09, 5.568], [10.39, 8.672, 8.471], [1.454, 0.051, 10.842], [9.627, 6.274, 11.751], [8.51, 2.139, 11.133], [6.66, 9.019, 10.677], [9.894, 4.762, 11.317], [1.323, 4.971, 5.942], [8.034, 4.657, 5.665], [4.728, 7.453, 6.089], [4.507, 6.543, 8.542], [7.152, 0.854, 8.789], [3.943, 8.838, 6.384], [2.795, 8.102, 10.272], [4.949, 4.838, 6.39], [10.377, 4.736, 9.757], [9.481, 3.463, 7.489], [6.614, 1.457, 5.592], [8.233, 0.871, 7.57], [0.058, 4.29, 5.203], [7.372, 9.994, 9.598], [4.899, 9.384, 17.469], [4.024, 7.977, 9.215], [1.112, 4.947, 7.57], [1.286, 8.006, 5.923], [9.91, 1.602, 10.427], [2.909, 3.526, 13.318], [4.82, 10.1, 5.958], [6.773, 6.34, 7.356], [8.627, 3.769, 11.341], [10.085, 7.975, 9.871], [9.26, 3.594, 5.872], [5.319, 1.043, 6.448], [2.747, 2.89, 9.236], [3.795, 10.225, 11.53], [3.992, 2.522, 14.021], [9.29, 6.03, 7.553], [9.034, 8.709, 5.844], [0.013, 8.662, 5.195], [8.076, 6.075, 6.472], [2.578, 8.879, 5.534], [1.52, 6.485, 5.445], [8.101, 0.973, 5.947], [6.296, 9.879, 12.023], [2.439, 9.325, 11.388], [9.231, 7.806, 11.301], [9.46, 8.891, 12.393], [3.565, 8.89, 7.964], [4.25, 2.17, 6.052], [4.95, 1.624, 12.969], [8.187, 1.473, 12.51], [6.906, 5.328, 23.099], [6.038, 5.531, 17.948], [4.194, 5.565, 23.199], [9.129, 8.16, 19.559], [2.307, 9.939, 16.211], [7.023, 3.91, 19.895], [2.687, 3.565, 16.636], [4.31, 1.663, 23.238], [8.218, 0.214, 23.241], [4.977, 3.41, 14.958], [1.596, 3.558, 19.599], [6.432, 0.965, 17.661], [10.13, 10.35, 15.071], [6.975, 7.256, 22.412], [1.412, 3.521, 21.63], [5.272, 7.278, 23.632], [10.492, 3.446, 23.218], [4.602, 9.648, 14.009], [1.036, 4.551, 14.827], [2.609, 2.231, 18.439], [3.728, 5.707, 17.213], [9.735, 1.316, 19.117], [8.386, 1.249, 20.833], [0.635, 4.227, 12.236], [9.568, 9.036, 23.034], [4.691, 7.578, 19.205], [4.108, 5.648, 19.421], [4.15, 3.663, 18.949], [7.896, 4.436, 18.204], [8.034, 8.014, 23.805], [8.321, 6.138, 21.268], [9.184, 5.065, 22.792], [5.701, 1.912, 21.805], [4.814, 3.819, 16.977], [2.724, 2.072, 22.157], [4.904, 5.352, 21.384], [4.305, 1.597, 17.353], [2.34, 4.978, 22.636], [2.989, 10.455, 23.398], [8.493, 8.969, 21.324], [6.396, 3.834, 21.651], [9.0, 6.123, 18.55], [3.224, 9.211, 21.136], [2.351, 5.964, 20.116], [10.267, 6.725, 23.278], [4.183, 8.892, 22.868], [1.038, 0.878, 15.69], [5.994, 7.562, 17.538], [4.641, 3.613, 23.713], [5.502, 10.473, 23.358], [8.029, 3.252, 22.697], [6.589, 2.958, 17.37], [0.05, 4.994, 21.237], [0.279, 5.305, 19.188], [7.303, 5.278, 13.516], [9.395, 1.757, 22.575], [0.692, 2.109, 13.98], [0.216, 0.308, 23.186], [2.609, 6.609, 15.029], [4.177, 10.41, 15.784], [6.838, 0.072, 21.733], [4.327, 9.616, 19.495], [5.93, 0.225, 19.669], [2.887, 7.306, 23.094], [1.697, 0.176, 21.665], [9.605, 3.556, 18.81], [1.304, 6.783, 21.887], [5.808, 8.727, 21.465], [10.094, 9.86, 19.284], [0.386, 1.706, 21.037], [0.846, 8.752, 22.001], [0.287, 7.188, 20.033], [1.892, 8.63, 12.665], [8.356, 1.014, 17.834], [3.139, 1.425, 14.84], [7.87, 6.024, 14.951], [5.504, 3.083, 11.131], [7.482, 8.379, 18.386], [2.809, 0.603, 19.623], [0.972, 5.978, 17.322], [8.041, 9.94, 13.983], [2.217, 6.457, 12.628], [2.122, 5.384, 16.134], [0.451, 8.405, 14.323], [0.822, 1.572, 17.646], [7.229, 2.509, 14.43], [10.341, 0.38, 12.725], [6.611, 7.211, 15.636], [6.24, 0.511, 15.786]]}, "structure_after_r2SCAN": {"cell_angstrom": [10.5, 10.5, 29.0], "elements": "O O O Si O O Si Si O O O O O O Si O O Si Si O O O Si O O Si Si Si Si O O O Si Si O O O O O O O O O Si O Si O O O O O O Si Si Si O Si O Si O Si O O Si O Si Si O O O O O O O Hf Hf O O O Hf O O O Hf O Hf Hf O O O O Hf O Hf O O Hf O Hf O Hf O O Hf O Hf O O O O O O Hf O O O O Hf Hf Hf O O O O O Hf O Hf O O O Hf Hf Hf O O Hf O Hf O O O O O O O O Mo Na O O O Na Na Mo Na O Na Na O O", "tags": "01010100010011000111100111110000001010000111001100110011100000001111001121211112211112222111111121111222212212222111221122211112121121122122112111111111111111111", "positions_angstrom": [[1.491, 1.993, 8.817], [3.441, 2.936, 10.6], [9.067, 2.102, 5.311], [4.956, 10.358, 12.592], [9.126, 8.83, 7.469], [8.159, 4.39, 15.992], [10.117, 4.784, 8.193], [3.852, 3.66, 6.48], [1.049, 8.034, 7.535], [5.349, 8.458, 9.942], [8.272, 7.332, 5.468], [5.706, 0.946, 8.038], [7.343, 2.009, 9.931], [0.28, 10.245, 8.6], [5.2, 6.271, 7.095], [8.322, 10.027, 5.273], [3.523, 3.583, 8.04], [0.656, 0.824, 9.694], [1.339, 3.377, 13.523], [9.322, 6.629, 14.61], [7.662, 7.689, 10.819], [2.605, 4.09, 5.568], [10.39, 8.672, 8.471], [1.473, 0.018, 10.819], [9.662, 6.208, 11.724], [8.532, 2.09, 11.14], [6.707, 8.961, 10.608], [9.947, 4.696, 11.313], [1.323, 4.971, 5.942], [8.034, 4.657, 5.665], [4.728, 7.453, 6.089], [4.507, 6.543, 8.542], [7.152, 0.854, 8.789], [3.943, 8.838, 6.384], [2.804, 8.065, 10.266], [4.949, 4.838, 6.39], [10.402, 4.698, 9.748], [9.481, 3.463, 7.489], [6.614, 1.457, 5.592], [8.233, 0.871, 7.57], [0.058, 4.29, 5.203], [7.394, 9.964, 9.544], [4.937, 9.08, 17.364], [4.027, 7.97, 9.208], [1.112, 4.947, 7.57], [1.286, 8.006, 5.923], [9.917, 1.552, 10.418], [2.975, 3.384, 13.279], [4.82, 10.1, 5.958], [6.773, 6.34, 7.356], [8.678, 3.71, 11.336], [10.117, 7.96, 9.867], [9.26, 3.594, 5.872], [5.319, 1.043, 6.448], [2.786, 2.843, 9.232], [3.825, 10.167, 11.472], [4.054, 2.366, 13.966], [9.29, 6.03, 7.553], [9.034, 8.709, 5.844], [0.013, 8.662, 5.195], [8.076, 6.075, 6.472], [2.578, 8.879, 5.534], [1.52, 6.485, 5.445], [8.101, 0.973, 5.947], [6.356, 9.807, 11.955], [2.451, 9.293, 11.374], [9.247, 7.731, 11.274], [9.429, 8.792, 12.398], [3.565, 8.89, 7.964], [4.25, 2.17, 6.052], [5.019, 1.511, 12.899], [8.21, 1.408, 12.507], [6.994, 4.971, 23.027], [6.106, 5.22, 17.909], [4.282, 5.208, 23.127], [9.21, 7.82, 19.47], [2.355, 9.714, 16.078], [7.082, 3.566, 19.812], [2.752, 3.321, 16.569], [4.398, 1.305, 23.166], [8.306, -0.144, 23.169], [5.055, 3.23, 14.902], [1.654, 3.213, 19.523], [6.499, 0.66, 17.601], [10.151, 10.201, 15.011], [7.063, 6.898, 22.34], [1.5, 3.164, 21.558], [5.36, 6.921, 23.56], [10.58, 3.088, 23.146], [4.667, 9.494, 13.898], [1.085, 4.355, 14.809], [2.675, 1.934, 18.349], [3.824, 5.453, 17.154], [9.822, 0.975, 19.045], [8.475, 0.889, 20.759], [0.69, 4.136, 12.213], [9.656, 8.678, 22.962], [4.732, 7.271, 19.138], [4.199, 5.332, 19.388], [4.206, 3.364, 18.872], [7.968, 4.115, 18.129], [8.122, 7.656, 23.733], [8.409, 5.781, 21.196], [9.272, 4.708, 22.721], [5.789, 1.554, 21.733], [4.904, 3.554, 16.93], [2.812, 1.714, 22.085], [4.992, 4.995, 21.312], [4.375, 1.316, 17.262], [2.428, 4.62, 22.564], [3.076, 10.097, 23.326], [8.581, 8.611, 21.252], [6.484, 3.476, 21.579], [9.084, 5.793, 18.453], [3.312, 8.892, 21.061], [2.431, 5.606, 20.058], [10.355, 6.368, 23.206], [4.271, 8.534, 22.796], [1.103, 0.679, 15.583], [6.018, 7.259, 17.478], [4.729, 3.255, 23.641], [5.59, 10.115, 23.287], [8.117, 2.895, 22.625], [6.667, 2.65, 17.28], [0.136, 4.631, 21.164], [0.345, 4.961, 19.12], [7.282, 5.081, 13.391], [9.483, 1.4, 22.503], [0.775, 1.941, 13.875], [0.304, -0.05, 23.114], [2.692, 6.383, 14.99], [4.234, 10.18, 15.702], [6.926, -0.285, 21.661], [4.35, 9.312, 19.389], [5.965, -0.115, 19.588], [2.975, 6.948, 23.022], [1.785, -0.182, 21.593], [9.656, 3.219, 18.734], [1.392, 6.425, 21.815], [5.896, 8.369, 21.393], [10.179, 9.514, 19.18], [0.468, 1.352, 20.964], [0.934, 8.394, 21.929], [0.34, 6.832, 19.981], [1.896, 8.613, 12.658], [8.413, 0.691, 17.796], [3.234, 1.236, 14.762], [7.858, 5.763, 14.857], [5.584, 3.103, 11.212], [7.529, 8.028, 18.317], [2.856, 0.292, 19.519], [1.073, 5.736, 17.305], [8.034, 9.786, 14.002], [2.399, 6.442, 12.691], [2.219, 5.158, 16.107], [0.4, 8.219, 14.28], [0.89, 1.294, 17.555], [7.32, 2.33, 14.516], [10.329, 0.258, 12.685], [6.591, 6.905, 15.57], [6.327, 0.223, 15.72]]}, "run_times": ["melt and quench of 2 cells with the learned potential PET-MAD, 64 runs (161 atoms): 1,928 to 7,036 s each on 4 vCPUs (AMD EPYC, Intel Xeon).", "r²SCAN relaxation, 127 runs (161 atoms): 103 to 718 s each on 16 vCPUs (AMD EPYC, Intel Xeon).", "HSE06 single point, 4 runs (161 atoms): 745 to 790 s each on 16 vCPUs (AMD EPYC, Intel Xeon)."]}